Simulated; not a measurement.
{"formula": "BaSrYSbO6", "space_group": "F-43m", "property": "refractive index and optical absorption", "method": {"name": "r²SCAN by independent particles, moved to HSE06's gap, without excitons, local fields, phonons or spin–orbit coupling", "program": "dft", "known_error": "In our tests on 54 crystals with direct gaps over 1.2 eV, it missed the refractive index measured below the gap by 3% on average, while Abbe numbers were about a quarter too high, and absorption near the edge was often only half the measured."}, "notes": ["If p, d or f levels of Sb form a band edge, spin–orbit coupling mixes them, which can brighten a weak or forbidden transition, though not one that parity forbids.", "The remaining notes are on the crystal's structure and ground state.", "The gap in r²SCAN is typically 20 to 30% too narrow, by our tests."], "values": {"refractive_index_at_long_wavelengths": 1.9, "electronic_permittivity": 3.6, "refractive_index_at_589_nm": 1.93, "abbe_number": 47, "onset_of_direct_absorption_at_1_per_μm_eV": 6.29, "onset_above_band_gap_eV": 0.67, "onset_of_direct_absorption_at_10_per_μm_eV": 6.91, "direct_absorption_at_589_nm_per_μm": 0, "efficiency_of_an_ideal_solar_cell_0.5_μm_thick_by_direct_absorption_percent": 0.0}, "structure": {"cell": {"a": 8.373}, "sites": [["Ba", "4a", 0, 0, 0], ["Sr", "4b", 0.5, 0.5, 0.5], ["Y", "4c", 0.25, 0.25, 0.25], ["Sb", "4d", 0.75, 0.75, 0.75], ["O", "24g", 0.5135, 0.25, 0.25]], "relaxed_in": "r²SCAN", "starting_structure": "a calculated one from the Materials Project"}, "ground_state": {"method": "r²SCAN", "program": "dft", "energy_above_hull_meV_per_atom": 27, "magnetic_order": "none"}, "notes_on_the_results": {"notes": ["Every transition is moved up by 0.92 eV, which makes the least direct gap 5.61 eV, as in HSE06. That is also its band gap.", "The transition across r²SCAN's least direct gap, at Γ, is forbidden or nearly so: its Kane energy 2|p|²/m is under 0.01 eV. The first transition at that point whose mean Kane energy is 1 eV or more lies 0.66 eV higher.", "Direct absorption that is under 1 per μm, but can still matter in a thick piece, begins at the least direct gap of 5.61 eV.", "Up to 13 eV, the mean ε₂, smoothed by 0.1 eV, has peaks of 7.2 at 7.9 eV, 4.4 at 10.5 eV and 3.7 at 12.5 eV.", "The onsets share the error of HSE06's gap. In our tests on crystals other than halides to which it gave 4 to 6 eV, HSE06 missed 14 measured band gaps by 0.4 eV on average, nearly always too narrow, and 28 edges of absorption by as much, either way.", "The remaining notes are on the crystal's structure and ground state.", "Another structure of this formula, one from the Materials Project in space group P222, lies 12 meV per atom below the crystal."]}, "run_times": {"this_property": ["HSE06 single point with band energies (10 atoms, 4×4×4 k-mesh, bands at 1 k-point): 11 s on 16 vCPUs (AMD EPYC).", "r²SCAN single point with independent-particle optics (10 atoms, 5×5×5 k-mesh, 88 bands, k·p interpolation between the k-points): 27 s on 4 vCPUs (AMD EPYC).", "r²SCAN single point with independent-particle optics (10 atoms, 5×5×5 k-mesh, 1 k-point for the optics, 35 empty bands): 8 s on 4 vCPUs (AMD EPYC).", "Together these used 5.3 vCPU-minutes."]}}